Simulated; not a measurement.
{"formula": "YZn2Ge2", "space_group": "Cmcm", "property": "orbital make-up of the electronic states", "method": {"name": "r²SCAN, with Löwdin's projections of the states", "program": "our DFT code", "known_error": "In our tests on 61 crystals, our DFT code and VASP agreed within 0.05 eV on a centre and 1 point on a share nine times in ten, but another choice of orbitals often changes a share by 10 to 60% of itself, and typically moves a centre by 0.1 eV, or by 0.3 for an early metal's d and 0.7 for a metal's p."}, "notes": ["Our DFT code projects the states on free atoms' orbitals, made orthogonal by Löwdin's method, and our own script averages over energy, so counts and shares are approximate.", "A shell's centre is the mean energy of the middle 80% of its filled states, over all its element's atoms, and its marks are the means around their 10% and 90% points. Its count includes its share of the bonds, so a formally empty shell has one too.", "In our tests against measurement (in arXiv:1505.05245 and arXiv:2007.11150), r²SCAN put the d states of Zn and Cd 1.6 to 3.2 eV too high.", "Energies are from the Fermi level, and states are counted down to −17 eV. A shell may have gaps between its marks, so its centre is a mean and needn't be a level. Weight in a distant band can pull a mark far out, and the centre too.", "Densities of states are of both spins, and are converged to about 5%, except beside narrow peaks and in dips. Those at the Fermi level are averaged over about 0.1 eV, so beside a steep edge they take in its tail.", "The rest of the states lies in shells that aren't named, such as most elements' outer s, or in no orbital, as between the atoms. Most metals' empty p shells aren't projected on, so their neighbours' counts and shares take in part of that weight.", "The d shell of Y is wide enough to take in part of the neighbours' states, so its weight in the filled states and at the Fermi level can be too high."], "values": {"filled_shells": {"Y 4d": {"electrons_per_atom": 2.3, "centre_eV": -2.6, "lower_mark_eV": -8.2, "upper_mark_eV": -0.4}, "Zn 3d": {"electrons_per_atom": 10.0, "centre_eV": -7.99, "lower_mark_eV": -8.5, "upper_mark_eV": -7.5}, "Ge 4s": {"electrons_per_atom": 1.5, "centre_eV": -8.34, "lower_mark_eV": -10.5, "upper_mark_eV": -4.1}, "Ge 4p": {"electrons_per_atom": 3.0, "centre_eV": -2.66, "lower_mark_eV": -6.9, "upper_mark_eV": -0.7}}, "states_at_the_fermi_level_per_eV_per_atom": 0.26, "mean_states_per_eV_per_atom_in_ranges_from_the_fermi_level": {"−1.5 to 0 eV": 0.45, "−0.3 to 0 eV": 0.32, "0 to 0.3 eV": 0.24, "0 to 1.5 eV": 0.28}, "shares_at_the_fermi_level_percent": {"Ge 4p": 43, "Y 4d": 35, "Ge 4s": 3, "Zn 3d": 1, "the rest": 18}, "states_at_the_fermi_level_per_eV_per_atom_of_its_element": {"Y 4d": 0.45, "Zn 3d": 0.005, "Ge 4s": 0.02, "Ge 4p": 0.28}}, "structure": {"cell": {"a": 3.975, "b": 23.236, "c": 3.976}, "sites": [["Y", "4c", 0, 0.1495, 0.25], ["Zn", "4c", 0, 0.5398, 0.25], ["Zn", "4c", 0, 0.9622, 0.25], ["Ge", "4c", 0, 0.3893, 0.25], ["Ge", "4c", 0, 0.7505, 0.25]], "relaxed_in": "r²SCAN", "starting_structure": "a calculated one from the Alexandria database"}, "ground_state": {"method": "r²SCAN", "program": "our DFT code", "energy_above_hull_meV_per_atom": 82, "magnetic_order": "none"}, "notes_on_the_results": {"notes": ["Within 1.5 eV of the Fermi level the density of states, per eV and atom and averaged over about 0.1 eV, is highest (0.60) at −1.05 eV. Within 1.5 eV of the Fermi level it is lowest (0.15) at +0.50 eV."]}, "run_times": {"this_property": ["Our DFT code, r²SCAN single point with density of states (10 atoms, 9×9×9 k-mesh, 17×17×17 k-mesh for the density of states): 51 s on 16 vCPUs (Intel Xeon)."]}}